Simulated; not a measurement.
{"step": "Ta(CH3O)2(NH3)* → Ta(CH3O)2(NH2)* + H*", "face": "ε-TaN(10-11)", "about": "Part of a network of reactions for the thermal atomic layer deposition of TaN on itself. The slab was cut from the crystal at rev-vdW-DF2's lattice (a = 5.210, c = 2.913 Å), and is 9.2 Å thick, with its lowest 58% of atoms held and N outermost. In rev-vdW-DF2 it had the lowest surface energy of 12 endings with the film's own formula, of 4 low-index faces that aren't polar, each in its smallest cell. In rev-vdW-DF2's tests of this slab with Cl, CO and an adatom, a finer k-mesh than the energies' moved an energy of adsorption by up to 0.02 eV (0.7%), a wider cell (where the site was the same) by 0.006 eV (0.3%), and more held layers by 0.03 eV (1.1%), where the percentages are of those energies' mean size. Vibrations are taken on a rigid slab, so by the reduced mass the stretch of a bond to one of its N, other than H's, can be a quarter or more too low. The film is taken to be this form of the crystal, though it may grow in another, or be amorphous.", "method": "Plane-wave PAW DFT in our DFT code. rev-vdW-DF2 made the structures and vibrations, from starts that learned potentials proposed, and r²SCAN+rVV10, optB88-vdW and RPBE are single points on those structures. optB88-vdW is close kin to rev-vdW-DF2, so their agreement shows little, and RPBE has no dispersion, so it binds large fragments too weakly. A star marks what is adsorbed. Each fragment is alone in its cell on a clean face, where a film that grows is crowded and rough. Energies are electronic, with no zero-point energy unless they say so. The slab is Ta48N48, with its lowest 56 atoms held, in a cell of 1.12 nm² by 27.5 Å, with a dipole correction. Its k-mesh is 2×2 shifted for structures and 3×3 shifted for energies, which are extrapolated from a Gaussian smearing of 0.2 eV. Each energy had a search for lower electronic states. rev-vdW-DF2's also tested for a magnet, and the other methods have spin only where it found one. Wavenumbers are with the slab held still, so by the reduced mass the stretch of a bond to one of its atoms is too low, by up to about half where that atom is much the lighter. Reactants and products are each at their lowest found, and apart, from runs that aren't among those timed here. Atoms count as bonded within 1.22 times the sum of their covalent radii plus 0.1 Å, and hollows of different stacking aren't told apart.", "search": "The learned potential PET-MAD began 18 scans and 40 guesses with the bonds half made, and refined the lowest, which it also tried at 24 other places. Another learned potential climbed from 32 copies of the lowest tops. DFT tried 4 of the lowest paths, and a lower one may exist. Moves between sites and conformers are taken to be faster than the step. One calculator jumped between all these structures, which is the likely cause of any warning on its trajectory's energy.", "known_errors": ["Against 15 barriers of small molecules on Ru, Rh, Ir and NiAl, derived from measurements (three are those of functionals that match molecular beams, one of them RPBE), the mean absolute error was 0.41 eV (46% of the mean size) in rev-vdW-DF2, 0.50 (55%) in r²SCAN+rVV10, 0.35 (39%) in optB88-vdW and 0.16 (18%) in RPBE. On average rev-vdW-DF2 put the 7 from the gas 0.56 eV (77%) too low, the 5 splittings on the surface 0.29 eV (31%) too low and the 3 recombinations 0.28 eV (22%) too high. In rev-vdW-DF2, 29 differences between them of over 0.2 eV (0.87 on average) were 58% off, and 86% had the right sign. So rev-vdW-DF2 missed our pass mark (0.2 eV and 25%, with differences under 50% off and 85% right in sign). RPBE met it. Trends between faces are barely tested. No measured case had a halogen, a precursor or a large ligand, or was on Mo or a silicide.", "In all 26 whole reactions that were checked against tabulated enthalpies (of metal halides, carbonyls and RuO₄), all four methods put the way from the gaseous precursor to the film too far uphill, by a mean 1.6 to 1.9 eV a molecule (47% to 57% of the mean size). Their spread doesn't show this error, and how it's shared among the steps is unknown.", "A random 162 steps were searched again on PET-MAD alone, about three times as hard and from another seed. In rev-vdW-DF2 its top was over 0.1 eV lower (about 14% of a typical barrier) in 24, and that much higher in 11. Only 10 of the lower ones were converged saddles that lead to the products, and those were at most 0.5 eV lower.", "As a test of the program alone, VASP made r²SCAN+rVV10 single points on the same structures for 1099 steps of smaller fragments without spin. Its barriers differed from our DFT code's by a mean 0.004 eV (0.6% of their mean size), and by at most 0.03."], "outcome": "The top is a saddle that was converged on DFT's forces, with a negative curvature along its mode. DFT relaxations from its two sides gave the structures before and after it. Those could stop at 0.05 eV/Å, so either may be a shelf and no true minimum.", "top_above_the_reactants_eV": {"rev-vdW-DF2": 0.63, "r²SCAN+rVV10": 0.64, "optB88-vdW": 0.68, "RPBE": 0.73, "range": "0.10 eV, 15% of their mean size (0.05 eV without RPBE)"}, "reaction_energy_eV": {"rev-vdW-DF2": -1.4, "r²SCAN+rVV10": -1.47, "optB88-vdW": -1.4, "RPBE": -1.2, "range": "0.27 eV, 20% of their mean size (0.07 eV without RPBE)", "signs": "agree"}, "rates": {"about": "By transition-state theory, at kT/h over the highest in free energy of the top and the two sides, with no tunnelling, diffusion or count of equivalent paths. Where two fragments meet, a constant is per site, and is to be multiplied by both coverages. The adsorbate's atoms vibrate harmonically on a rigid slab, with imaginary modes and those under 50 cm⁻¹ raised to that, which understates the entropy of what is loosely bound.", "°C": [200, 300, 400], "forward": {"rev-vdW-DF2_zero_point_change_to_the_top_eV": -0.16, "rev-vdW-DF2_prefactor_over_the_top_at_300_°C_per_s": "2.4e+12", "log10_rate_constant_per_s": {"rev-vdW-DF2": [7.3, 8.2, 8.9], "r²SCAN+rVV10": [7.2, 8.1, 8.8], "optB88-vdW": [6.8, 7.8, 8.5], "RPBE": [6.3, 7.3, 8.1], "range": [1.0, 0.9, 0.8], "range_without_RPBE": [0.5, 0.4, 0.4]}}, "backward": {"rev-vdW-DF2_zero_point_change_to_the_top_eV": -0.06, "rev-vdW-DF2_prefactor_over_the_top_at_300_°C_per_s": "1.6e+13", "log10_rate_constant_per_s": {"rev-vdW-DF2": [-7.9, -4.2, -1.5], "r²SCAN+rVV10": [-8.7, -4.8, -2.1], "optB88-vdW": [-8.4, -4.6, -1.9], "RPBE": [-6.9, -3.3, -0.8], "range": [1.8, 1.5, 1.3], "range_without_RPBE": [0.8, 0.6, 0.6]}}}, "in_rev-vdW-DF2": {"apart": {"Ta(CH3O)2(NH3)*": "Ta to 2 N and 4 Ta; O to 1 Ta", "Ta(CH3O)2(NH2)*": "Ta to 2 N and 4 Ta; O to 1 Ta; N to 1 Ta", "H*": "H to 2 Ta"}, "along_the_path": {"before": {"eV_against_the_top_on_the_structures_mesh": -0.64, "parting_N12–H13_Å": 1.03, "bonded": "Ta to 2 N and 4 Ta; O to 1 Ta"}, "top": {"eV_against_the_top_on_the_structures_mesh": 0.0, "parting_N12–H13_Å": 1.37, "bonded": "Ta to 2 N and 4 Ta; O to 1 Ta; H to 1 N and 1 Ta"}, "after": {"eV_against_the_top_on_the_structures_mesh": -1.06, "parting_N12–H13_Å": 2.58, "bonded": "Ta to 2 N and 4 Ta; O to 1 Ta; N to 1 Ta; H to 1 N"}}, "at_the_top": {"bonds_to_the_slab_Å": {"Ta1–N(s)": [2.03, 2.17], "Ta1–Ta(s)": [2.87, 3.08, 3.19, 3.46], "O11–Ta(s)": [2.09], "H13–N(s)": [1.28], "H13–Ta(s)": [2.19]}, "own_bonds_Å": {"Ta1–O6": 1.9, "C2–O6": 1.41, "Ta1–O11": 2.13, "C7–O11": 1.43, "Ta1–N12": 2.24}, "bader_charge_e": 0.68, "bader_charges_e": {"Ta1": 1.99, "C2": 0.53, "O6": -1.14, "C7": 0.47, "O11": -1.18, "N12": -1.22}, "work_function_eV": {"clean": 4.28, "with_it": 3.33}, "d_band_centre_of_the_bonded_atoms_when_clean_eV": 0.95, "largest_move_of_a_slab_atom_Å": 0.13, "wavenumbers_cm-1": "1347i 40 60 74 88 114 128 148 159 172 180 183 229 241 340 380 406 437 502 511 681 780 1006 1108 1134 1138 1142 1148 1230 1412 1421 1430 1435 1440 1442 1449 1529 2887 2901 2955 2971 2976 3001 3291 3384", "structure_Å": "Ta1 0.00 0.00 1.13; C2 -0.95 -1.98 3.42; H3 -1.76 -1.65 4.08; H4 -0.19 -2.51 4.03; H5 -1.35 -2.68 2.67; O6 -0.36 -0.88 2.78; C7 2.78 -0.23 2.61; H8 2.73 -1.33 2.54; H9 3.83 0.10 2.55; H10 2.34 0.10 3.57; O11 2.06 0.38 1.54; N12 0.03 2.15 1.77; H13 -0.53 3.17 1.04; H14 0.94 2.42 2.16; H15 -0.67 2.23 2.52; Ta(s) -1.54 0.21 -1.28; Ta(s) 0.45 -2.45 -0.86; Ta(s) 0.45 2.78 -0.88; N(s) 0.53 0.74 -0.85; Ta(s) 2.63 0.12 -0.46; N(s) -1.07 -1.38 0.10; N(s) -1.09 3.79 0.07"}}, "run_times": ["a search for a fragment's poses with the learned potential PET-MAD (111 atoms): 755 s on 16 vCPUs (Intel Xeon).", "a search for a step's saddles with the learned potential PET-MAD (111 atoms): 836 s on 16 vCPUs (Intel Xeon).", "rev-vdW-DF2 search for a saddle and its ends in our DFT code, with the learned potential PET-MAD choosing the steps, 2 runs (111 atoms): 1,616 to 2,999 s each on 16 vCPUs (Intel Xeon).", "rev-vdW-DF2 relaxation of a slab in our DFT code (96 atoms): 72 s on 16 vCPUs (AMD EPYC).", "rev-vdW-DF2 single point on a slab in our DFT code, with a search for lower electronic states, 3 runs (96 to 111 atoms): 88 to 1,206 s each on 16 vCPUs (AMD EPYC, Intel Xeon).", "r²SCAN+rVV10 single point on a slab in our DFT code, with a search for lower electronic states, 2 runs (96 to 111 atoms): 280 to 440 s each on 16 vCPUs (AMD EPYC, Intel Xeon).", "optB88-vdW single point on a slab in our DFT code, with a search for lower electronic states, 2 runs (96 to 111 atoms): 127 to 260 s each on 16 vCPUs (Intel Xeon).", "RPBE single point on a slab in our DFT code, with a search for lower electronic states, 2 runs (96 to 111 atoms): 98 to 103 s each on 16 vCPUs (AMD EPYC, Intel Xeon).", "searches for saddles and their ends with a learned potential, and not DFT (111 atoms): 22 s on one shared H100.", "rev-vdW-DF2 force constants of an adsorbate by finite differences in our DFT code, 3 runs (111 atoms): 1,212 to 3,105 s each on 16 vCPUs (AMD EPYC, Intel Xeon)."]}